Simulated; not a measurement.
{"formula": "Rb2Zn2SnTe4", "space_group": "C2/m", "property": "band gap", "method": {"name": "HSE06, without phonons or spin–orbit coupling, but for the values that name the coupling", "program": "dft", "known_error": "In our tests on 27 semiconductors to which it gave under 1 eV, HSE06 missed the measured gap by 0.2 eV on average."}, "notes": ["HSE06's band edges were sought on its k-mesh, at points where the ground state's bands lie at or near their edges, and where its own levels pointed to a narrower gap. So a place that symmetry doesn't fix is usually taken from those bands, and is only rough.", "The change that spin–orbit coupling makes to the gap is from HSE06 made self-consistent with it.", "Coordinates of k are in the reciprocal axes of the conventional cell."], "structure": {"cell": {"a": 16.76, "b": 4.458, "c": 8.583, "beta": 109.8}, "sites": [["Rb", "4i", 0.1297, 0, 0.5477], ["Zn", "4i", 0.3287, 0, 0.0254], ["Sn", "2a", 0, 0, 0], ["Te", "4i", 0.2037, 0, 0.1695], ["Te", "4i", 0.4789, 0, 0.2452]], "relaxed_in": "r²SCAN+rVV10", "starting_structure": "a calculated one from the Alexandria database"}, "values": {"band_gap_eV": 0.99, "gap_type": "indirect", "valence_top_at": "near k = (0.63, 0.19, −0.52)", "conduction_bottom_at": "Γ", "least_direct_gap_eV": 1.38, "least_direct_gap_at": "near k = (0, 0.12, 0.5)", "band_gap_with_spin_orbit_eV": 0.96, "least_direct_gap_with_spin_orbit_eV": 1.34}, "ground_state": {"method": "r²SCAN+rVV10", "program": "dft", "energy_above_hull_meV_per_atom": 20, "band_gap_eV": 0.61, "band_gap_with_spin_orbit_eV": 0.59, "magnetic_order": "none"}, "run_times": {"this_property": ["HSE06 single point with band energies, 2 runs (9 atoms): 18 s (15 k-points, bands at 2 k-points) and 43 s (72 k-points, bands at 5 k-points) on 16 vCPUs (Intel Xeon).", "HSE06+SOC single point with band energies (9 atoms, 15 k-points, bands at 2 k-points): 2.2 min on 16 vCPUs (Intel Xeon).", "Together these used 51 vCPU-minutes."]}}